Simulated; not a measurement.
{"formula": "RbRu2(P2O7)2", "space_group": "P-1", "property": "band gap", "method": {"name": "HSE06, without phonons or spin–orbit coupling", "program": "dft", "known_error": "In our one test on a magnet of a 4d or 5d metal HSE06's gap was about 2 eV wider than the measured one, and in 44 magnetic insulators of 3d metals it missed by 0.7 eV on average."}, "notes": ["Whether the gap is direct is judged in the zone of the magnetic cell, which is twice as large as the crystal's primitive cell and folds its bands.", "The remaining notes are on the crystal's structure and ground state.", "r²SCAN can choose the wrong magnetic order, or give one to a crystal that really has none."], "caution": "Some of these results are doubtful; see the notes after them.", "values": {"band_gap_eV": 1.09, "gap_type": "direct", "least_direct_gap_eV": 1.09}, "structure": {"cell": {"a": 4.816, "b": 7.274, "c": 7.887, "alpha": 91.08, "beta": 92.51, "gamma": 105.62}, "sites": [["Rb", "1a", 0, 0, 0], ["Ru", "1b", 0, 0, 0.5], ["Ru", "1e", 0.5, 0.5, 0], ["P", "2i", 0.0281, 0.6189, 0.752], ["P", "2i", 0.3815, 0.7541, 0.311], ["O", "2i", 0.0965, 0.8047, 0.6633], ["O", "2i", 0.1198, 0.3668, 0.0817], ["O", "2i", 0.1879, 0.5471, 0.3618], ["O", "2i", 0.1958, 0.8939, 0.3145], ["O", "2i", 0.3057, 0.5599, 0.7899], ["O", "2i", 0.3665, 0.2035, 0.5607], ["O", "2i", 0.4655, 0.7386, 0.1253]], "relaxed_in": "r²SCAN", "starting_structure": "a guess, made by putting other elements into another crystal's structure, and relaxing or resizing it with learned potentials"}, "ground_state": {"method": "r²SCAN", "program": "dft", "energy_above_hull_meV_per_atom": 0, "band_gap_eV": 0.12, "magnetic_order": "antiferromagnetic"}, "notes_on_the_results": {"notes": ["HSE06 can hold up moments and open a false gap in a compound of a 4d or 5d metal that is really a metal, as many ruthenates and molybdates are.", "The remaining notes are on the crystal's structure and ground state.", "The ground state leaves out spin–orbit coupling, which is strong on Ru, and can change or remove the moments, and with them the order and any gap."]}, "run_times": {"this_property": ["HSE06 single point with band energies (42 atoms, 18 k-points, bands at 8 k-points, spin-polarised): 2.1 min on 32 vCPUs (Intel Xeon)."]}}